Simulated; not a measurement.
{"material": "Ga(010) on Mg-ended KMgF₃(001) (cubic perovskite structure)", "family": "metal films on oxides and halides", "design": {"metal": "Ga(010)", "substrate": "KMgF3(001):Mg"}, "interface": "Ga(010) on Mg-ended KMgF₃(001) (cubic perovskite structure)", "metal_structure": "α-gallium", "model": "A clean film on a clean face, at 0 K. It is strained to a common cell with at least six of its atoms to a layer, and never to a smaller one or a multiple of that, even where the two lattices match, so it usually meets the face at many different sites. The work of adhesion is the work to part them, or twice the metal's surface energy if that is less. The contact angle follows from it by the Young–Dupré equation.", "method": "r²SCAN+rVV10 with PAW, in the DFT code. The learned potential PET-MAD searched for the face's reconstruction and the film's placing, and DFT relaxed the lowest that it found, with the ceramic's lower half held and the film's outer layers rigid. There is no dipole correction. Each material's crystal, the ceramic's surface energy and the metal's were calculated once beforehand, and aren't among this design's timed runs. The crystals are from the DFT code, and a surface energy whose method isn't given above is from the DFT code.", "check_against_measurements": {"summary": "The work of adhesion was compared with published wetting, mostly read at second hand (Harding 1970, Ogino 1973, Li 1992, Gladkikh 2015, and others). Nearly all is of liquid drops, whose works were divided by 0.78, the median ratio of the liquids' measured tensions to the calculated surface energies. On 46 pairs, changes were 0.73 J/m² off, against 0.84 for predicting none, but changes of substrate alone were no better than predicting none, and Fe, Co and Ni on silica came out about 1 J/m² too low. So the least change is supported only for a change of metal. A single contact angle, fitted to all pairs, does better, at 0.60. Pairs that reacted in the laboratory were left out, though some are allowed here, such as Ti on MgO. The angle was not scored, and the height and the barrier are unchecked. Three pairs that were found later, on Y₂O₃ and BaTiO₃, were missed by 0.4 to 0.6 J/m², and leave those figures nearly as they are. Only 16 of the listed crystals were compared, so the rest are unchecked, as are films of Sb, Bi and compounds.", "properties": {"work of adhesion": {"bar": "missed, with an error in a change of 0.73 J/m² where at most 0.45 was allowed, and 73% of signs right where 80% were needed", "least_change_taken_as_resolved": "0.8 J/m²"}}, "failed": {"a work of adhesion's change between two substrates": "an error in a change of 0.68 J/m², against a bar of 0.45 and 0.60 for predicting no change"}}, "warnings": ["This face's ending names its highest atoms, or an ionic crystal's highest cation, which needn't make up its whole outer plane."], "caution": "Some of these results are doubtful; see the notes after them.", "work_of_adhesion_J_per_m2": 0.27, "work_to_part_J_per_m2": 0.27, "work_to_part_before_sides_relax_J_per_m2": 0.29, "work_to_part_by_PET_MAD_J_per_m2": 0.18, "given_back_as_sides_relax_J_per_m2": {"film": 0.01, "ceramic": 0.01}, "contact_angle_degrees": null, "metal_surface_energy_J_per_m2": 1.32, "ceramic_surface_energy_mean_of_both_faces_J_per_m2": 0.71, "first_layer_above_highest_ceramic_atom_angstrom": 3.15, "first_layer_to_nearest_ceramic_atom": {"Ga–K": {"least_angstrom": 4.95, "mean_angstrom": 5.46, "film_atoms": 8, "film_atoms_near_the_least": 5, "near_means_within_angstrom": 0.35}, "Ga–F": {"least_angstrom": 2.94, "mean_angstrom": 3.39, "film_atoms": 8, "film_atoms_near_the_least": 5, "near_means_within_angstrom": 0.35}, "Ga–Mg": {"least_angstrom": 3.11, "mean_angstrom": 3.64, "film_atoms": 8, "film_atoms_near_the_least": 4, "near_means_within_angstrom": 0.35}}, "in_the_top_angstrom_of_a_cell_of_the_bare_face": "2 F and 1 Mg", "area_angstrom2": 78.5, "film_principal_strains": [-0.0069, -0.0136], "angle_as_laid_between_film_shortest_in_plane_bond_and_face_shortest_repeat_degrees": 6.9, "k_mesh": [3, 3, 1], "electron_barrier_with_HSE06_edges_eV": 5.09, "ceramic_HSE06_gap_on_its_mesh_eV": 9.71, "barrier_range_over_the_middle_atoms_eV": 0.09, "barrier_definition": "The bulk's HSE06 conduction edge, lined up on the electrostatic potential at the slab's middle atoms, less the slab's r²SCAN+rVV10 Fermi level. The range is the span of those atoms' line-ups. That span is between single sites of a thin, relaxed slab, and isn't the mean's error. In 173 test designs the innermost atoms alone moved the mean by at most about 0.25 eV.", "crystals": ["KMgF₃ is indexed in Pm-3m, with a = 3.962 Å, as DFT relaxed it. It started from the Crystallography Open Database's entry 9006966, which PET-MAD relaxed first.", "Ga is indexed in Cmce, with a = 4.461 Å, b = 7.564 Å, c = 4.491 Å, as DFT relaxed it."], "structure_relaxed_by_PET_MAD": {"cell_angstrom": [[3.962, 7.924, 0.0], [-7.924, 3.962, 0.0], [0.0, 0.0, 33.35]], "elements": ["K", "K", "K", "K", "K", "F", "F", "F", "F", "F", "Mg", "Mg", "Mg", "Mg", "Mg", "F", "F", "F", "F", "F", "F", "F", "F", "F", "F", "K", "K", "K", "K", "K", "F", "F", "F", "F", "F", "Mg", "Mg", "Mg", "Mg", "Mg", "F", "F", "F", "F", "F", "F", "F", "F", "F", "F", "K", "K", "K", "K", "K", "F", "F", "F", "F", "F", "Mg", "Mg", "Mg", "Mg", "Mg", "F", "F", "F", "F", "F", "F", "F", "F", "F", "F", "Ga", "Ga", "Ga", "Ga", "Ga", "Ga", "Ga", "Ga", "Ga", "Ga", "Ga", "Ga", "Ga", "Ga", "Ga", "Ga", "Ga", "Ga", "Ga", "Ga", "Ga", "Ga", "Ga", "Ga", "Ga", "Ga", "Ga", "Ga", "Ga", "Ga", "Ga", "Ga", "Ga", "Ga", "Ga", "Ga", "Ga", "Ga", "Ga", "Ga", "Ga", "Ga", "Ga", "Ga", "Ga", "Ga", "Ga", "Ga"], "positions_angstrom": [[-3.962, 3.962, 5.567], [-3.962, 7.924, 5.567], [-7.924, 3.962, 5.567], [0.0, 3.962, 5.567], [0.0, 7.924, 5.567], [-1.981, 5.943, 5.5], [-1.981, 9.905, 5.5], [-5.943, 5.943, 5.5], [1.981, 5.943, 5.5], [-1.981, 1.981, 5.5], [-1.981, 5.943, 7.466], [-1.981, 9.906, 7.466], [-5.943, 5.943, 7.466], [1.981, 5.943, 7.466], [-1.981, 1.981, 7.466], [-3.962, 5.943, 7.494], [-3.962, 9.905, 7.494], [0.0, 1.981, 7.494], [0.0, 5.943, 7.494], [-3.962, 1.981, 7.494], [-1.981, 3.962, 7.494], [-1.981, 7.924, 7.494], [-5.943, 3.962, 7.494], [1.981, 3.962, 7.494], [1.981, 7.924, 7.494], [-3.962, 3.962, 9.465], [-3.962, 7.924, 9.465], [0.0, 0.0, 9.465], [0.0, 3.962, 9.465], [0.0, 7.924, 9.465], [-1.981, 5.943, 9.465], [-1.981, 9.905, 9.465], [-5.943, 5.943, 9.465], [1.981, 5.943, 9.465], [-1.981, 1.981, 9.465], [-1.978, 5.943, 11.451], [-1.978, 9.904, 11.452], [-5.943, 5.941, 11.448], [1.98, 5.946, 11.452], [-1.979, 1.981, 11.452], [-3.96, 5.942, 11.47], [-3.962, 9.905, 11.469], [-0.0, 1.982, 11.46], [0.0, 5.943, 11.456], [-3.958, 1.979, 11.467], [-1.983, 3.961, 11.469], [-1.981, 7.923, 11.468], [-5.942, 3.959, 11.459], [1.981, 3.962, 11.472], [1.981, 7.927, 11.464], [-3.955, 3.962, 13.487], [-3.963, 7.924, 13.484], [-7.921, 3.954, 13.49], [0.007, 3.96, 13.489], [0.002, 7.924, 13.492], [-1.961, 5.935, 13.446], [-1.965, 9.904, 13.444], [-5.959, 5.92, 13.435], [1.959, 5.971, 13.445], [-1.969, 1.977, 13.455], [-1.974, 5.945, 15.394], [-1.978, 9.908, 15.394], [-5.938, 5.929, 15.379], [1.968, 5.942, 15.398], [-1.966, 1.977, 15.395], [-3.952, 5.934, 15.438], [-3.971, 9.91, 15.422], [0.006, 1.959, 15.539], [-0.005, 5.946, 15.508], [-3.951, 1.982, 15.506], [-1.966, 3.956, 15.532], [-1.984, 7.929, 15.482], [-5.934, 3.957, 15.479], [1.975, 3.949, 15.402], [1.971, 7.928, 15.556], [-1.121, 14.151, 18.42], [-5.318, 16.216, 19.296], [-3.11, 10.179, 18.361], [-7.241, 12.22, 19.096], [-3.32, 12.765, 19.081], [-7.487, 14.826, 18.497], [-1.594, 16.85, 18.396], [-5.55, 18.801, 18.515], [0.581, 13.363, 20.37], [-2.941, 15.186, 20.207], [-1.397, 9.143, 20.315], [-5.005, 10.98, 20.194], [-1.35, 11.702, 20.291], [-5.42, 13.765, 20.239], [0.246, 15.933, 20.132], [-3.451, 17.786, 20.24], [-2.151, 12.15, 22.644], [-6.114, 14.131, 22.644], [-0.17, 16.112, 22.644], [-4.132, 18.093, 22.644], [-2.468, 14.784, 22.644], [-6.43, 16.765, 22.644], [-4.449, 10.822, 22.644], [-8.412, 12.803, 22.644], [-0.17, 11.159, 24.068], [-4.132, 13.14, 24.068], [1.811, 15.121, 24.068], [-2.151, 17.102, 24.068], [-0.487, 13.794, 24.068], [-4.449, 15.775, 24.068], [-2.468, 9.832, 24.068], [-6.43, 11.813, 24.068], [-1.161, 14.131, 26.426], [-5.123, 16.112, 26.426], [-3.142, 10.169, 26.426], [-7.104, 12.15, 26.426], [-3.459, 12.803, 26.426], [-7.421, 14.784, 26.426], [-1.478, 16.766, 26.426], [-5.44, 18.746, 26.426], [0.82, 13.14, 27.85], [-3.142, 15.121, 27.85], [-1.161, 9.178, 27.85], [-5.123, 11.159, 27.85], [-1.478, 11.813, 27.85], [-5.44, 13.794, 27.85], [0.503, 15.775, 27.85], [-3.459, 17.756, 27.85]]}, "structure_relaxed_by_DFT": {"cell_angstrom": [[3.962, 7.924, 0.0], [-7.924, 3.962, 0.0], [0.0, 0.0, 33.35]], "elements": ["K", "K", "K", "K", "K", "F", "F", "F", "F", "F", "Mg", "Mg", "Mg", "Mg", "Mg", "F", "F", "F", "F", "F", "F", "F", "F", "F", "F", "K", "K", "K", "K", "K", "F", "F", "F", "F", "F", "Mg", "Mg", "Mg", "Mg", "Mg", "F", "F", "F", "F", "F", "F", "F", "F", "F", "F", "K", "K", "K", "K", "K", "F", "F", "F", "F", "F", "Mg", "Mg", "Mg", "Mg", "Mg", "F", "F", "F", "F", "F", "F", "F", "F", "F", "F", "Ga", "Ga", "Ga", "Ga", "Ga", "Ga", "Ga", "Ga", "Ga", "Ga", "Ga", "Ga", "Ga", "Ga", "Ga", "Ga", "Ga", "Ga", "Ga", "Ga", "Ga", "Ga", "Ga", "Ga", "Ga", "Ga", "Ga", "Ga", "Ga", "Ga", "Ga", "Ga", "Ga", "Ga", "Ga", "Ga", "Ga", "Ga", "Ga", "Ga", "Ga", "Ga", "Ga", "Ga", "Ga", "Ga", "Ga", "Ga"], "positions_angstrom": [[-3.962, 3.962, 5.567], [-3.962, 7.924, 5.567], [-7.924, 3.962, 5.567], [0.0, 3.962, 5.567], [0.0, 7.924, 5.567], [-1.981, 5.943, 5.5], [-1.981, 9.905, 5.5], [-5.943, 5.943, 5.5], [1.981, 5.943, 5.5], [-1.981, 1.981, 5.5], [-1.981, 5.943, 7.466], [-1.981, 9.906, 7.466], [-5.943, 5.943, 7.466], [1.981, 5.943, 7.466], [-1.981, 1.981, 7.466], [-3.962, 5.943, 7.494], [-3.962, 9.905, 7.494], [0.0, 1.981, 7.494], [0.0, 5.943, 7.494], [-3.962, 1.981, 7.494], [-1.981, 3.962, 7.494], [-1.981, 7.924, 7.494], [-5.943, 3.962, 7.494], [1.981, 3.962, 7.494], [1.981, 7.924, 7.494], [-3.962, 3.962, 9.465], [-3.962, 7.924, 9.465], [0.0, 0.0, 9.465], [0.0, 3.962, 9.465], [0.0, 7.924, 9.465], [-1.981, 5.943, 9.465], [-1.981, 9.905, 9.465], [-5.943, 5.943, 9.465], [1.981, 5.943, 9.465], [-1.981, 1.981, 9.465], [-1.977, 5.937, 11.437], [-1.975, 9.901, 11.435], [-5.943, 5.938, 11.435], [1.982, 5.942, 11.439], [-1.977, 1.977, 11.438], [-3.96, 5.939, 11.462], [-3.959, 9.901, 11.465], [0.0, 1.979, 11.455], [0.002, 5.939, 11.45], [-3.955, 1.975, 11.456], [-1.979, 3.955, 11.458], [-1.978, 7.919, 11.462], [-5.94, 3.957, 11.447], [1.984, 3.959, 11.465], [1.986, 7.923, 11.455], [-3.952, 3.955, 13.462], [-3.96, 7.916, 13.457], [-7.919, 3.95, 13.463], [0.008, 3.955, 13.468], [0.006, 7.914, 13.467], [-1.961, 5.911, 13.421], [-1.946, 9.908, 13.414], [-5.961, 5.913, 13.414], [1.963, 5.97, 13.423], [-1.97, 1.97, 13.438], [-1.971, 5.927, 15.358], [-1.965, 9.896, 15.346], [-5.94, 5.926, 15.349], [1.974, 5.937, 15.367], [-1.956, 1.961, 15.375], [-3.948, 5.927, 15.408], [-3.958, 9.902, 15.384], [0.01, 1.961, 15.516], [-0.001, 5.933, 15.473], [-3.944, 1.969, 15.5], [-1.975, 3.942, 15.52], [-1.973, 7.919, 15.411], [-5.926, 3.947, 15.453], [1.984, 3.947, 15.377], [1.987, 7.917, 15.53], [-1.049, 14.152, 18.309], [-5.367, 16.264, 19.389], [-3.176, 10.126, 18.205], [-7.304, 12.316, 19.338], [-3.325, 12.767, 19.098], [-7.582, 14.923, 18.311], [-1.681, 16.837, 18.368], [-5.703, 18.934, 18.39], [0.532, 13.449, 20.4], [-2.939, 15.182, 20.199], [-1.547, 9.213, 20.355], [-5.01, 10.983, 20.185], [-1.332, 11.733, 20.278], [-5.415, 13.82, 20.188], [0.136, 15.983, 20.158], [-3.484, 17.81, 20.19], [-2.138, 12.15, 22.647], [-6.1, 14.131, 22.647], [-0.157, 16.112, 22.647], [-4.119, 18.094, 22.647], [-2.455, 14.785, 22.647], [-6.417, 16.766, 22.647], [-4.436, 10.823, 22.647], [-8.398, 12.804, 22.647], [-0.157, 11.16, 24.072], [-4.119, 13.141, 24.072], [1.824, 15.122, 24.072], [-2.138, 17.103, 24.072], [-0.474, 13.795, 24.072], [-4.436, 15.776, 24.072], [-2.455, 9.832, 24.072], [-6.417, 11.814, 24.072], [-1.148, 14.131, 26.429], [-5.11, 16.112, 26.429], [-3.129, 10.169, 26.429], [-7.091, 12.15, 26.429], [-3.446, 12.804, 26.429], [-7.408, 14.785, 26.429], [-1.464, 16.766, 26.429], [-5.427, 18.747, 26.429], [0.833, 13.141, 27.853], [-3.129, 15.122, 27.853], [-1.148, 9.179, 27.853], [-5.11, 11.16, 27.853], [-1.464, 11.814, 27.853], [-5.427, 13.795, 27.853], [0.516, 15.776, 27.853], [-3.446, 17.757, 27.853]]}, "notes_on_the_results": {"warnings": ["Ga(010) is a costly face of α-Ga (1.32 J/m², against 0.75 for (100) by the same method), so it overstates how strongly gallium can hold."], "why_null": "Values of contact_angle_degrees that aren't known to be sound are left out."}, "run_times": ["search of a film's placings with PET-MAD (123 atoms): 98 s on 16 vCPUs (AMD EPYC).", "r²SCAN+rVV10 relaxation of a slab, 5 runs (48 to 123 atoms): 53 to 179 s each on 16 vCPUs (AMD EPYC, Intel Xeon).", "r²SCAN+rVV10 relaxation of a joined cell (123 atoms): 480 s on 16 vCPUs (Intel Xeon).", "r²SCAN+rVV10 relaxation of a bare slab, 2 runs (75 atoms): 136 to 166 s each on 16 vCPUs (Intel Xeon).", "r²SCAN+rVV10 relaxation of a bare film in the DFT code, 2 runs (48 atoms): 69 to 252 s each on 16 vCPUs (Intel Xeon).", "r²SCAN+rVV10 single point of a crystal (5 atoms): 4 s on 16 vCPUs (AMD EPYC).", "HSE06 single point of a crystal (5 atoms): 10 s on 16 vCPUs (AMD EPYC).", "r²SCAN+rVV10 single point of a joined cell (123 atoms): 86 s on 16 vCPUs (Intel Xeon)."]}